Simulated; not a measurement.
{"formula": "B2AsP", "space_group": "P-4m2", "property": "point defect", "of": {"defect": "C on As's site"}, "method": {"name": "HSE06 supercell at one k-point, with the atoms held where r²SCAN left them after a search in PBEsol, and corrected for its size", "program": "VASP 6.6.1, with our DFT code for the band gap and the permittivities, and pydefect 0.10.1 for the correction"}, "notes": ["Charges from +1 to −1 were calculated, in a supercell of 68 atoms whose images lie 9.9 Å apart. There, at one mean-value k-point, away from Γ, VASP relaxed seven defect structures with PBEsol, and then, with r²SCAN, the best at each charge that the defect held. A relaxation stops, often at its first step in the second functional, once it is predicted to gain under 4 meV more in the first or 8 meV in the second, and that gain is counted. One that runs out of steps may have up to 50 meV left. The size correction (after Kumagai and Oba) uses a static permittivity of 9.1 to 9.2 by axis.", "Only the nearest neighbours are listed, so longer bonds may be left out.", "A shallow level's depth isn't the hybrid's own, since the model takes its mass and permittivity from the study in r²SCAN.", "The remaining notes are on the crystal's structure and ground state.", "The gap in r²SCAN is typically 20 to 30% too narrow, by our tests."], "caution": "Some of these results are doubtful; see the notes after them.", "structure": {"cell": {"a": 3.293, "c": 4.661}, "sites": [["B", "2g", 0, 0.5, 0.2624], ["As", "1a", 0, 0, 0], ["P", "1c", 0.5, 0.5, 0.5]], "relaxed_in": "r²SCAN", "starting_structure": "a calculated one from the Alexandria database"}, "values": {"host_band_gap_eV": 1.8, "stable_charges": [0, -1], "transition_levels": [{"charges": "0/-1", "above_valence_band_eV": 0.06, "below_conduction_band_eV": 1.75, "kind": "shallow acceptor"}]}, "ground_state": {"method": "r²SCAN", "program": "our DFT code", "energy_above_hull_meV_per_atom": 29, "magnetic_order": "none"}, "notes_on_the_results": {"notes": ["VASP then ran HSE06 on two of the defect's structures and on the perfect cell, with the atoms held. Those are the states that were stable in r²SCAN or might become so, and the hybrid hasn't tested any other charge. The valence-band top is the perfect cell's highest level, moved by r²SCAN's step from its k-point to the true top, and the gap of 1.8 eV is HSE06's by our DFT code.", "As the Fermi level rises through the gap, the defect's charge goes from 0 to −1. (0/−1) is shallow: no deeper state of its hole was found, and a hydrogen-like model with a calculated band mass of 0.35 free-electron masses binds it by roughly 0.057 eV. No positive state was found to be stable in the gap.", "Counting from the valence-band top, the study from r²SCAN's energies, in the same gap, has (0/−1) shallow, about 0.057 eV from the valence-band top by a hydrogen-like model.", "At a charge of −1, it has 4 B at 1.71 Å, where As had 4 B at 2.05 Å.", "In HSE06 some of the charge is in a band at a charge of 0, so that state is left out.", "These further numbers aren't settled. A state at a charge of 0 isn't counted, since some of the charge is in a band. If it is counted, then by HSE06's own states, at 0 and −1, (0/−1) lies 0.06 eV above the valence-band top. The energy of so spread a hole depends on the cell. At its one k-point, the perfect crystal's highest filled level lies 0.43 eV below the valence-band top, and the hole gains up to 0.15 eV by exchange with itself."], "on_the_method": {"known_error": "Only two deep acceptors' levels were checked, which were 0.06 and 0.13 eV deeper than measured."}}, "run_times": {"this_property": ["Our DFT code, r²SCAN single point (4 atoms, 245 k-points): 5 s on 4 vCPUs (Intel Xeon).", "Our DFT code, HSE06 single point with band energies (4 atoms, 256 k-points, bands at 3 k-points): 16 s on 16 vCPUs (Intel Xeon).", "Our DFT code, r²SCAN single point with band energies (4 atoms, 567 k-points, bands at 4 k-points): 7 s on 4 vCPUs (Intel Xeon).", "Our DFT code, r²SCAN DFPT Γ-point phonons, permittivity and Born charges with their ground state (4 atoms, 490 k-points, 1,690-point k-mesh for the density and further k-points of its own for the field's response): 53 s on 4 vCPUs (AMD EPYC).", "pydefect, finite-size charge corrections, 7 runs: 2 to 3 s each on 4 vCPUs (AMD EPYC), summing to 17 s.", "Its runs, timed or not, include those on the perfect crystal, and the semilocal search for the defect's structures."]}}